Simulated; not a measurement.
{"formula": "Ni3Ge", "space_group": "P6_3/mmc", "property": "optical response and colour of a metal", "method": {"name": "r²SCAN", "program": "dft", "known_error": "In our tests on 21 metals, its reflectance near 633 nm missed the measured one by 4 percentage points in the median, but by 19 to 28 in copper, TiN and AuAl₂, and in an earlier test by 38 in VN."}, "notes": ["The spectrum is that of independent particles, without local fields or spin–orbit coupling. The free electrons' damping isn't calculated, but taken as 0.1 eV. The transitions between bands are smeared by 0.1 eV, and their lifetimes, which would smooth peaks and dips, are left out.", "A reflectance is a flat surface's at normal incidence, and the colour is that of its mirror reflection in daylight. They and ε are means over polarisations. The film is free-standing and has that mean ε, and the sunlight is AM1.5G. The sphere is far smaller than the wavelength, and a value for a range is a mean over photon energy.", "The lowest plasmon is taken as the first energy at which ε₁ rises through zero with an ε₂ under 2, or under 5 if that zero is sharp. The strongest peak of energy loss can lie far higher. Over 8 eV ε₁ often grazes zero, so the plasmon can be many eV wide, and another zero could have counted. Its energy hasn't been tested against measurement."], "values": {"unscreened_plasma_energy_of_free_electrons_eV": 4.17, "least_unscreened_plasma_energy_over_polarisations_eV": 3.23, "polarisation_of_plasmon_and_onset": "along c", "lowest_plasmon_eV": 18.59, "interband_onset_eV": null, "reflectance_percent": {"450 nm": 52, "550 nm": 60, "633 nm": 60, "650 nm": 62}, "permittivity_at_633_nm": {"ε1": -6.0, "ε2": 19}, "interband_ε2": {"0.5 eV": 70, "0.75 eV": 41, "1 eV": 32, "1.25 eV": 41, "1.5 eV": 36, "2 eV": 19, "3 eV": 7.9, "5 eV": 9.9}, "plasmonic_quality_−ε1/ε2_at_633_nm": 0.32, "colour_CIELAB": {"L*": 81, "a*": -3, "b*": 7, "C*": 7}, "sunlight_absorbed_by_an_opaque_piece_percent": 38, "daylight_through_a_10_nm_film_percent": 25, "width_of_hyperbolic_range_eV": 0.0, "absorption_of_a_small_sphere_in_water_um2_per_um3": {"400 to 700 nm": 22, "700 to 1350 nm": 3.9}, "mean_interband_ε2_from_800_to_2500_nm": 41}, "structure": {"cell": {"a": 5.022, "c": 4.04}, "sites": [["Ni", "6h", 0.8339, 0.6678, 0.25], ["Ge", "2c", "1/3", "2/3", 0.25]], "relaxed_in": "r²SCAN", "starting_structure": "a calculated one from the Open Quantum Materials Database"}, "ground_state": {"method": "r²SCAN", "program": "dft", "energy_above_hull_meV_per_atom": 34, "magnetic_order": "none"}, "notes_on_the_results": {"notes": ["The free electrons' plasma energy is 4.17 eV (3.2 across c and 5.6 along c). The plasmon is given for light polarised along c, where the crystal conducts best. That polarisation's ε₁ first rises through zero at 3.04 eV, but with an ε₂ of 6.8 that is too damped to count as a plasmon. The lowest zero that is sharp, or has little loss, is the plasmon at 18.59 eV.", "Up to 8 eV, the mean ε₂ of the transitions between bands has local peaks of 42 at 1.3 eV and 10 at 5.1 eV. For light polarised along c, the ε₂ of the transitions between bands is already over 1 at 0.3 eV, the lowest energy that is looked at, so no onset is given. A clear window, in which it stays under 1 just above the plasmon, is looked for only where the plasmon lies under 5 eV.", "Between 0.5 and 5 eV, a small sphere of it in water absorbs with its most prominent peak at 3.08 eV, where its cross-section for each volume is 39 μm² per μm³ and ε is −2.1 + 7.9i for the polarisation that absorbs most. The sphere's plasmon needs ε₁ near −3.5 and a small ε₂.", "From 5.48 eV to 6.35 eV, ε₁ is negative for one polarisation and positive for another, and that is the widest of several such stretches. But to count as hyperbolic it has to be larger in size than ε₂ in both, and no such range is 0.05 eV wide. Within that stretch it comes nearest at 5.68 eV, where ε is −1.2 + 9.1i across c and 2.5 + 8.4i along c.", "The remaining notes are on the crystal's structure and ground state.", "The crystal lies 34 meV per atom above another structure of this formula, one from the Materials Project in space group Pm-3m."]}, "run_times": {"this_property": ["r²SCAN single point with independent-particle optics (8 atoms, 891 k-points, 60 empty bands): 17 min on 4 vCPUs (AMD EPYC)."]}}